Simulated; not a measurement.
{"formula": "C26H24CdF2N8O10", "space_group": "P-1", "property": "relaxed structure and formation energy", "method": {"name": "r²SCAN+rVV10", "program": "dft", "known_error": "On molecular and organic crystals with hydrogen in our tests, none with a Hubbard U, it put 14 formation energies 0.1 eV per atom below their measured enthalpies, and made volumes 5% too small, on average. Its competing phases and elements may have used any of our builds. Put on one zero, their energies agreed within 0.13 meV per atom in nine of ten, but about one magnetic run in fifty ended in another state."}, "notes": ["The hull is built from a list of measured and predicted phases of these elements, in the same method. Most of those were relaxed by a learned potential and then loosely by DFT, which in a few left the potential's cell as it was.", "The formation energy leaves out zero-point energy, which matters with so much hydrogen, and in our tests those of compounds rich in N–H bonds lay 0.06 to 0.19 eV per atom below their measured enthalpies.", "The cohesive energy is relative to free atoms, and not to free molecules.", "An organic compound can lie far above the hull and still keep, since its bonds change only over high barriers.", "The groups are judged by their atoms' distances, and leave out bonds to metals.", "A label such as C1 counts that element's sites, in the structure's order.", "The formation energy is relative to hcp Cd, graphite, O₂ molecules, N₂ molecules, H₂ molecules and F₂ molecules.", "Our list of phases has no other structure of this formula, so none was compared.", "In a crystal of molecules, the gap in r²SCAN+rVV10 was typically 35 to 45% narrower than by G₀W₀ in our tests."], "values": {"formation_energy_eV_per_atom": -0.427, "energy_above_hull_meV_per_atom": 199, "cohesive_energy_eV_per_atom": 5.03, "band_gap_eV": 3.31, "gap_is_direct": false, "least_direct_gap_eV": 3.36, "density_g_per_cm3": 1.86, "volume_Å3_per_atom": 9.52, "magnetic_order": "none", "covalent_groups_of_non_metals_per_formula_unit": {"C7H6N2": 2, "C6H4FN2O4": 2, "H2O": 2}, "dimensions_of_bonding": 0, "is_polar": false, "nearest_neighbours_Å": {"O–H": 0.97, "N–H": 1.02, "C–H": 1.08, "C–O": 1.22, "C–N": 1.32, "C–F": 1.35, "Cd–O": 2.27}, "neighbours": {"Cd": "4 O (2 at 2.27 and 2 at 2.37 Å) and 2 N at 2.28 Å [CdO₄N₂ octahedron, angles 84 to 96°]", "C1": "1 H at 1.08 Å and 2 N at 1.32 and 1.35 Å (N–C–N 113°)", "C2": "1 O at 1.24 Å, 1 N at 1.38 Å and 1 C at 1.43 Å", "C3 and C6": "1 N at 1.38 Å and 2 C at 1.39 to 1.41 Å", "C4": "1 O at 1.22 Å and 2 N at 1.38 Å", "C5, C8, C9 and C11": "1 H at 1.08 Å and 2 C at 1.39 to 1.40 Å (C–C–C 116 to 122°)", "C7": "1 F at 1.35 Å and 2 C at 1.35 and 1.43 Å", "C10": "2 O at 1.25 Å (128° apart) and 1 C at 1.53 Å", "C12": "1 H at 1.09 Å, 1 C at 1.35 Å and 1 N at 1.36 Å (C–C–N 121°)", "C13": "2 H at 1.09 Å (108° apart), 1 N at 1.46 Å and 1 C at 1.53 Å (N–C–C 114°)", "O1, O3 and O5": "1 C at 1.22 to 1.25 Å", "O2": "1 C at 1.25 Å and 1 Cd at 2.27 Å (C–O–Cd 138°)", "O4": "2 H at 0.97 and 0.99 Å (108° apart) and 1 Cd at 2.37 Å", "N1": "2 C at 1.32 and 1.38 Å (106° apart) and 1 Cd at 2.28 Å", "N2 and N3": "1 H at 1.02 to 1.03 Å and 2 C at 1.35 to 1.38 Å (C–N–C 107 to 127°)", "N4": "3 C (1 at 1.36, 1 at 1.38 and 1 at 1.46 Å)", "H1, H4, H6, H7, H9, H10, H11 and H12": "1 C at 1.08 to 1.09 Å", "H2 and H3": "1 N at 1.02 to 1.03 Å, facing 1 O at 1.88 to 1.93 Å (N–H···O 152 to 176°)", "H5": "1 O at 0.97 Å, facing 1 O at 1.83 Å (O–H···O 171°)", "H8": "1 O at 0.99 Å, facing 1 O at 1.71 Å (O–H···O 171°)", "F": "1 C at 1.35 Å"}, "lowest_mixture_of_other_formulas": [{"formula": "C", "share_of_atoms": 0.312}, {"formula": "NH4CH2O2N", "space_group": "Ibam", "share_of_atoms": 0.252, "formation_energy_eV_per_atom": -0.731, "structure_is_from": "the Materials Project"}, {"formula": "NH4HCO3", "space_group": "Pccn", "share_of_atoms": 0.176, "formation_energy_eV_per_atom": -0.965, "structure_is_from": "the Materials Project"}, {"formula": "NH4F", "space_group": "P-43m", "share_of_atoms": 0.169, "formation_energy_eV_per_atom": -0.962, "structure_is_from": "our own calculations"}, {"formula": "CdCO3", "space_group": "R-3c", "share_of_atoms": 0.07, "formation_energy_eV_per_atom": -1.547, "structure_is_from": "the Materials Project"}, {"formula": "N2", "space_group": "P4_2/mnm", "share_of_atoms": 0.021, "formation_energy_eV_per_atom": -0.047, "structure_is_from": "the Materials Project"}], "energy_above_that_mixture_meV_per_atom": 199}, "structure": {"cell": {"a": 7.39, "b": 8.153, "c": 12.168, "alpha": 87.89, "beta": 89.06, "gamma": 67.35}, "sites": [["Cd", "1a", 0, 0, 0], ["C", "2i", 0.1043, 0.0439, 0.2488], ["C", "2i", 0.178, 0.2562, 0.5767], ["C", "2i", 0.1827, 0.7624, 0.2309], ["C", "2i", 0.2228, 0.4251, 0.7308], ["C", "2i", 0.2234, 0.5923, 0.193], ["C", "2i", 0.2205, 0.7875, 0.3409], ["C", "2i", 0.2909, 0.0993, 0.6394], ["C", "2i", 0.2992, 0.6459, 0.4162], ["C", "2i", 0.3029, 0.4511, 0.2678], ["C", "2i", 0.3073, 0.2059, 0.9869], ["C", "2i", 0.3399, 0.4777, 0.3771], ["C", "2i", 0.362, 0.1069, 0.7397], ["C", "2i", 0.4115, 0.266, 0.8933], ["O", "2i", 0.1091, 0.2581, 0.4842], ["O", "2i", 0.1485, 0.1935, 0.9647], ["O", "2i", 0.1906, 0.5707, 0.7686], ["O", "2i", 0.276, 0.7597, 0.9337], ["O", "2i", 0.3938, 0.1749, 0.0778], ["N", "2i", 0.1109, 0.9263, 0.1757], ["N", "2i", 0.1529, 0.4105, 0.6287], ["N", "2i", 0.1665, 0.9685, 0.349], ["N", "2i", 0.3313, 0.2664, 0.7844], ["H", "2i", 0.0542, 0.1855, 0.2328], ["H", "2i", 0.0662, 0.5284, 0.59], ["H", "2i", 0.1664, 0.0413, 0.4157], ["H", "2i", 0.1938, 0.5733, 0.1086], ["H", "2i", 0.2596, 0.6931, 0.8727], ["H", "2i", 0.3226, 0.6659, 0.5014], ["H", "2i", 0.3354, 0.3178, 0.2407], ["H", "2i", 0.399, 0.7796, 0.922], ["H", "2i", 0.4053, 0.399, 0.908], ["H", "2i", 0.3999, 0.363, 0.4324], ["H", "2i", 0.4478, -0.0101, 0.7891], ["H", "2i", 0.4354, 0.8245, 0.1066], ["F", "2i", 0.3234, 0.9425, 0.594]], "relaxed_in": "r²SCAN+rVV10", "before_relaxation": {"source": "a measured one from the Crystallography Open Database", "space_group": "P-1", "cell": {"a": 7.522, "b": 8.332, "c": 12.223, "alpha": 88.29, "beta": 89.11, "gamma": 68.04}, "sites": [["Cd", "1a", 0, 0, 0], ["C", "2i", 0.1062, 0.0473, 0.2445], ["C", "2i", 0.1802, 0.2601, 0.5783], ["C", "2i", 0.1829, 0.7728, 0.2291], ["C", "2i", 0.2158, 0.4246, 0.7359], ["C", "2i", 0.2214, 0.6063, 0.193], ["C", "2i", 0.2207, 0.8004, 0.3372], ["C", "2i", 0.2923, 0.1082, 0.6405], ["C", "2i", 0.2984, 0.6639, 0.4122], ["C", "2i", 0.3006, 0.4713, 0.267], ["C", "2i", 0.3029, 0.2058, 0.9895], ["C", "2i", 0.3388, 0.5002, 0.3745], ["C", "2i", 0.3572, 0.1161, 0.74], ["C", "2i", 0.3991, 0.2716, 0.897], ["O", "2i", 0.1162, 0.262, 0.4858], ["O", "2i", 0.151, 0.1865, 0.9673], ["O", "2i", 0.1801, 0.5659, 0.7745], ["O", "2i", 0.2703, 0.7717, 0.9288], ["O", "2i", 0.3882, 0.1783, 0.0786], ["N", "2i", 0.1107, 0.9329, 0.1732], ["N", "2i", 0.1513, 0.4092, 0.6325], ["N", "2i", 0.1685, 0.9775, 0.3437], ["N", "2i", 0.3212, 0.2713, 0.7878], ["H", "2i", 0.0639, 0.1654, 0.2283], ["H", "2i", 0.0854, 0.5044, 0.5986], ["H", "2i", 0.1748, 0.0328, 0.4009], ["H", "2i", 0.1946, 0.5871, 0.1216], ["H", "2i", 0.25, 0.709, 0.887], ["H", "2i", 0.3218, 0.6824, 0.4843], ["H", "2i", 0.3293, 0.3585, 0.2449], ["H", "2i", 0.366, 0.794, 0.921], ["H", "2i", 0.3867, 0.3888, 0.9125], ["H", "2i", 0.3933, 0.4056, 0.422], ["H", "2i", 0.4282, 0.0141, 0.7778], ["H", "2i", 0.4652, 0.7997, 0.1036], ["F", "2i", 0.3294, 0.9551, 0.5923]]}}, "measured": ["Measured at 298 K: a = 7.522 Å, b = 8.332 Å, c = 12.223 Å, α = 88.29°, β = 89.11° and γ = 68.04° (Acta Crystallographica E, 2005; COD 2207305). The relaxed volume is 4.8% smaller. In the measured cell, the relaxed fractional coordinates put every atom but H within 0.19 Å of its measured place, and every H within 0.36 Å. A measured place of H is often rough, above all where it was found with X-rays, which hardly see H and put it too near the atom that it is bonded to."], "notes_on_the_results": {"notes": ["DFT reaches this structure both by itself and after a learned potential has taken the relaxation's first steps. No distortion of lower symmetry was looked for, except any that an order of spins or orbitals brings, so the crystal may be unstable against one.", "The strongest bonds, judged by their lengths, form separate CdC₂₆O₁₀N₈H₂₄F₂ groups, and the shortest contact between those is O–H at 1.71 Å. Between atoms other than H it is O–O at 2.69 Å.", "The NH₄F in the mixture lies 11 meV per atom below a measured form, which is in space group P6_3mc (COD 2107259).", "No moments survive from a start with parallel spins.", "The band gap is indirect, from the zone-boundary point k = (0, 0, 0.5) to the zone-boundary point k = (0.5, 0.5, 0). The least direct gap lies at the zone-boundary point k = (0, 0.5, 0). Here k is in the reciprocal axes of the conventional cell."]}, "run_times": {"relaxation_and_ground_state": ["The learned potential PET-MAD, first guess at the structure, which DFT may not use (71 atoms): 1.7 min on 4 vCPUs (AMD EPYC).", "r²SCAN+rVV10 single point, 2 runs (71 atoms, 18 k-points, spin-polarised): 27 to 53 s each on 16 vCPUs (Intel Xeon).", "r²SCAN+rVV10 relaxation, 3 runs (71 atoms): from 43 s (75 k-points, 2 steps) to 2.0 min (18 k-points, 17 steps) on 16 vCPUs (Intel Xeon), summing to 3.8 min.", "r²SCAN+rVV10 single point with band energies, 2 runs (71 atoms, 18 k-points): 43 s (bands at 52 k-points) and 50 s (bands at 65 k-points) on 16 vCPUs (Intel Xeon).", "Together these used 1.9 vCPU-hours."]}}